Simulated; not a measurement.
{"formula": "NaZr2F8", "space_group": "C2/m", "property": "magnetic ground state among collinear orders", "method": {"name": "r²SCAN", "program": "dft", "known_error": "On oxides and halides that come out as metals without a U in our tests, it told rightly whether a magnet has a net moment or is an antiferromagnet in 25 of 44, and gave moments to 32 of 38 that have no magnetic order. Its competing phases and elements may have used any of our builds. Put on one zero, their energies agreed within 0.13 meV per atom in nine of ten, but about one magnetic run in fifty ended in another state."}, "notes": ["The moments are spins alone, and a site's is that within a sphere whose radius is about 0.4 of its atom's shortest bond.", "The polarisation is averaged over about 0.1 eV.", "Without a U, r²SCAN can turn an insulating oxide or halide with moments into a metal.", "r²SCAN can give a metal moments that are too large, or that the real one lacks, and can choose the wrong order."], "caution": "Some of these results are doubtful; see the notes after them.", "structure": {"cell": {"a": 6.65, "b": 9.78, "c": 4.114, "beta": 103.03}, "sites": [["Na", "2a", 0, 0, 0], ["Zr", "4h", 0, 0.3171, 0.5], ["F", "4g", 0, 0.251, 0], ["F", "4i", 0.3964, 0, 0.2195], ["F", "8j", 0.1945, 0.1381, 0.5738]], "relaxed_in": "r²SCAN", "starting_structure": "a calculated one from the Alexandria database"}, "values": {"magnetic_order": "ferromagnetic", "kind_of_order_is_decided_in_this_method": false, "net_moment_μB_per_formula_unit": 1.0, "magnetisation_T": 0.089, "site_moments_μB": {"Zr": 0.24}, "spin_polarisation_at_fermi_level_percent": 100, "whole_band_gap_of_the_insulating_spin_eV": 7.15, "list_of_orders": [{"order": "parallel spins", "energy_meV_per_magnetic_atom": 0}, {"order": "spins opposed in 1/3 of the Zr–Zr pairs at 3.58 Å, none at 4.11 Å and none at 4.85 Å", "energy_meV_per_magnetic_atom": 1.6}, {"order": "spins opposed in 1/3 of the Zr–Zr pairs at 3.58 Å, none at 4.11 Å and half at 4.85 Å", "energy_meV_per_magnetic_atom": 6.0}, {"order": "spins opposed in 2/3 of the Zr–Zr pairs at 3.58 Å, none at 4.11 Å and half at 4.85 Å", "energy_meV_per_magnetic_atom": 6.9}, {"order": "spins opposed in none of the Zr–Zr pairs at 3.58 Å, all at 4.11 Å and all at 4.85 Å", "energy_meV_per_magnetic_atom": 8.1}]}, "ground_state": {"method": "r²SCAN", "program": "dft", "energy_above_hull_meV_per_atom": 48}, "notes_on_the_results": {"notes": ["By their coarse meshes of k-points, the list's energies can be several meV off.", "The magnetic order is undecided, since the lowest states are too close to rank with confidence. One of them has opposed spins and no net moment, and the values are for another. The pairs that F bridges at over 140° are Zr–F–Zr at 4.11 Å (145°).", "This is the lowest state found from 14 collinear starts. The list's distances and energies, per Zr, are from rougher runs with fewer k-points, on the structure relaxed from parallel spins. With the full k-points, and relaxed only where that promised a gain, the best other state lies 1.6 meV per Zr higher. The list leaves out further states, from +11.1 up.", "The ground state's Fermi level lies about 0.6 eV above a gap of about 5.8 eV, with 1 electron between them for every 11 atoms, and about 0.5 eV below a gap of about 0.3 eV, with 1 hole between them for every 11 atoms. It is a half-metal, with its gap in the minority spin."]}}